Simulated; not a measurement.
{"formula": "CaGa4Al2", "space_group": "Cmcm", "property": "optical response and colour of a metal", "method": {"name": "r²SCAN", "program": "dft", "known_error": "In our tests on 21 metals, its reflectance near 633 nm missed the measured one by 4 percentage points in the median, but by 19 to 28 in copper, TiN and AuAl₂, and in an earlier test by 38 in VN."}, "notes": ["The spectrum is that of independent particles, without local fields or spin–orbit coupling. The free electrons' damping isn't calculated, but taken as 0.1 eV. The transitions between bands are smeared by 0.1 eV, and their lifetimes, which would smooth peaks and dips, are left out.", "A reflectance is a flat surface's at normal incidence, and the colour is that of its mirror reflection in daylight. They and ε are means over polarisations. The film is free-standing and has that mean ε, and the sunlight is AM1.5G. The sphere is far smaller than the wavelength, and a value for a range is a mean over photon energy. The dip is the lowest clear local minimum from 390 to 750 nm, and its place is only rough.", "The lowest plasmon is taken as the first energy at which ε₁ rises through zero with an ε₂ under 2, or under 5 if that zero is sharp. The strongest peak of energy loss can lie far higher. Over 8 eV ε₁ often grazes zero, so the plasmon can be many eV wide, and another zero could have counted. Its energy hasn't been tested against measurement."], "values": {"unscreened_plasma_energy_of_free_electrons_eV": 4.75, "least_unscreened_plasma_energy_over_polarisations_eV": 2.61, "polarisation_of_plasmon_and_onset": "along c", "lowest_plasmon_eV": 13.8, "interband_onset_eV": null, "reflectance_percent": {"450 nm": 62, "550 nm": 67, "633 nm": 62, "650 nm": 61}, "permittivity_at_633_nm": {"ε1": 7.8, "ε2": 40}, "dip_in_reflectance": {"wavelength_nm": 440, "reflectance_percent": 62}, "interband_ε2": {"0.5 eV": 22, "0.75 eV": 11, "1 eV": 16, "1.25 eV": 36, "1.5 eV": 29, "2 eV": 40, "3 eV": 23, "5 eV": 6.1}, "colour_CIELAB": {"L*": 85, "a*": -3, "b*": 3, "C*": 4}, "sunlight_absorbed_by_an_opaque_piece_percent": 38, "daylight_through_a_10_nm_film_percent": 11, "width_of_hyperbolic_range_eV": 0.2, "absorption_of_a_small_sphere_in_water_um2_per_um3": {"400 to 700 nm": 9.3, "700 to 1350 nm": 3.5}, "mean_interband_ε2_from_800_to_2500_nm": 22}, "structure": {"cell": {"a": 15.575, "b": 5.919, "c": 6.028}, "sites": [["Ca", "4c", 0, 0.2455, 0.25], ["Ga", "8e", 0.1662, 0, 0], ["Ga", "8g", 0.0785, 0.744, 0.25], ["Al", "8e", 0.3257, 0, 0]], "relaxed_in": "r²SCAN", "starting_structure": "a calculated one from the Alexandria database"}, "ground_state": {"method": "r²SCAN", "program": "dft", "energy_above_hull_meV_per_atom": 44, "magnetic_order": "none"}, "notes_on_the_results": {"notes": ["The free electrons' plasma energy is 4.75 eV (2.6 along a, 5.3 along b and 5.8 along c). The plasmon is given for light polarised along c, where the crystal conducts best. That polarisation's ε₁ first rises through zero at 0.94 eV, but with an ε₂ of 16 that is too damped to count as a plasmon. The lowest zero that is sharp, or has little loss, is the plasmon at 13.80 eV.", "Up to 8 eV, the mean ε₂ of the transitions between bands has a local peak of 40 at 2.0 eV. For light polarised along c, the ε₂ of the transitions between bands is already over 1 at 0.3 eV, the lowest energy that is looked at, so no onset is given. A clear window, in which it stays under 1 just above the plasmon, is looked for only where the plasmon lies under 5 eV.", "At 633 nm, depending on the polarisation, it reflects 59% along a, 65% along b and 64% along c, a contrast of 6 points.", "The absorption of a small sphere of it in water has no strong, clear peak between 0.5 and 5 eV, but rises to 61 μm² per μm³ by 5 eV. The sphere's plasmon needs ε₁ near −3.5 and a small ε₂.", "From 0.63 eV to 0.83 eV the crystal is hyperbolic: ε₁ is negative for one polarisation and positive for another, and in both larger in size than ε₂. The loss matters least at 0.75 eV, where ε is 21 + 12i along a, −30 + 20i along b and −30 + 18i along c. Its lower end is set by the positive ε₁, and just beyond it ε is 12 + 13i along a. Its upper end is set by the negative ε₁, and just beyond it ε is −15 + 15i along c.", "The remaining notes are on the crystal's structure and ground state.", "The crystal's relaxation began in space group C2/c with 14 atoms in the primitive cell, and ended within 0.03 Å of the higher symmetry of space group Cmcm."]}, "run_times": {"this_property": ["r²SCAN single point with independent-particle optics (14 atoms, 200 k-points, 100-point k-mesh for the optics, 160 bands, k·p interpolation between the k-points): 2.1 min on 4 vCPUs (AMD EPYC)."]}}